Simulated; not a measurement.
{"formula": "Ti2SnS4", "space_group": "C2/m", "property": "relaxed structure and formation energy", "method": {"name": "r²SCAN", "program": "dft", "known_error": "On compounds other than oxides and halides in our tests, it missed measured formation enthalpies by 0.06 eV per atom and volumes by 1.6% on average. Its competing phases and elements may have used any of our builds. Put on one zero, their energies agreed within 0.13 meV per atom in nine of ten, but about one magnetic run in fifty ended in another state."}, "notes": ["A learned potential took the relaxation's first steps, and DFT finished it. No distortion of lower symmetry was looked for, except any that an order of spins or orbitals brings, so the crystal may be unstable against one.", "The values with spin–orbit coupling rest on a further run, with no atom moved. All the others leave it out.", "The hull is built from a list of measured and predicted phases of these elements, in the same method. Most of those were relaxed by a learned potential and then loosely by DFT, which in a few left the potential's cell as it was.", "In our tests the cohesive energies of 22 transition metals missed by 0.4 eV per atom on average, and a compound carries its elements' errors in proportion.", "The states at the Fermi level are averaged over about 0.1 eV.", "A label such as S1 counts that element's sites, in the structure's order.", "Our list of phases has no other structure of this formula, so none was compared."], "structure": {"cell": {"a": 15.456, "b": 3.415, "c": 5.973, "beta": 110.14}, "sites": [["Ti", "4i", 0.2531, 0, 0.2499], ["Sn", "2a", 0, 0, 0], ["S", "4i", 0.1497, 0, 0.8298], ["S", "4i", 0.3478, 0, 0.6716]], "relaxed_in": "r²SCAN", "before_relaxation": {"source": "a calculated one from the Open Quantum Materials Database", "space_group": "C2/m", "cell": {"a": 15.452, "b": 3.423, "c": 5.948, "beta": 111.1}, "sites": [["Ti", "4i", 0.2532, 0, 0.2478], ["Sn", "2a", 0, 0, 0], ["S", "4i", 0.1479, 0, 0.8229], ["S", "4i", 0.3492, 0, 0.6771]]}}, "values": {"formation_energy_eV_per_atom": -1.247, "energy_above_hull_meV_per_atom": 64, "cohesive_energy_eV_per_atom": 4.74, "band_gap_eV": 0.0, "states_at_fermi_level_per_eV_per_atom": 0.45, "unenhanced_sommerfeld_coefficient_mJ_per_K2_per_mol_of_atoms": 1.07, "density_g_per_cm3": 3.84, "volume_Å3_per_atom": 21.14, "magnetic_order": "none", "formation_energy_with_spin_orbit_eV_per_atom": -1.244, "band_gap_with_spin_orbit_eV": 0.0, "states_at_fermi_level_with_spin_orbit_per_eV_per_atom": 0.45, "dimensions_of_bonding": 3, "is_polar": false, "nearest_neighbours_Å": {"Ti–S": 2.43, "Sn–S": 2.83}, "neighbours": {"Ti": "6 S at 2.43 to 2.47 Å [TiS₆ octahedron]", "Sn": "6 S (2 at 2.83 and 4 at 3.02 Å) and 2 Sn at 3.41 Å", "S1": "3 Ti (2 at 2.43 and 1 at 2.47 Å) and 1 Sn at 2.83 Å", "S2": "3 Ti (1 at 2.44 and 2 at 2.46 Å) and 2 Sn at 3.02 Å"}, "shortest_distances_of_other_pairs_Å": {"Ti–Ti": 3.41, "Ti–Sn": 3.68}, "lowest_mixture_of_other_formulas": [{"formula": "Ti2S3", "space_group": "Cc", "share_of_atoms": 0.714, "formation_energy_eV_per_atom": -1.641, "structure_is_by_analogy": true}, {"formula": "SnS", "space_group": "Pnma", "share_of_atoms": 0.286, "formation_energy_eV_per_atom": -0.488, "structure_is_from": "the Materials Project"}], "energy_above_that_mixture_meV_per_atom": 64}, "notes_on_the_results": {"notes": ["Through its 6 S, Ti shares a face with 1 Sn, edges with 6 Ti, and corners with 6 Sn. Through its 6 S, Sn shares faces with 2 Ti, edges with 2 Sn, and corners with 12 Ti.", "The formation energy is relative to ω-Ti (lower in r²SCAN than its usual form), grey Sn and orthorhombic S₈.", "The relaxed crystal is itself among the listed phases, one from OQMD.", "No lower state came from starting with parallel or opposed spins. The first, coarse run had moments, which died in the relaxation."]}, "run_times": {"relaxation_and_ground_state": ["The learned potential PET-MAD, first guess at the structure, which DFT may not use (7 atoms): 15 s on 4 vCPUs (AMD EPYC).", "r²SCAN single point, 9 runs (7 atoms): from 10 s (60 k-points, spin-polarised) to 24 s (200 k-points, spin-polarised, light settings) on 4 vCPUs (AMD EPYC), summing to 2.2 min.", "r²SCAN single point, 5 runs: from 7 s (14 atoms, 100 k-points, spin-polarised, light settings) to 10 s (14 atoms, 120 k-points, spin-polarised, light settings) on 16 vCPUs (AMD EPYC), summing to 43 s.", "r²SCAN relaxation, 2 runs (7 atoms, 288 k-points, spin-polarised, 5 steps): 14 to 17 s each on 16 vCPUs (AMD EPYC).", "r²SCAN single point with band energies (7 atoms, 405 k-points, bands at 463 k-points): 12 s on 16 vCPUs (AMD EPYC).", "r²SCAN single point with density of states (7 atoms, 135 k-points, 1,080-point k-mesh for the density of states): 9 s on 16 vCPUs (AMD EPYC).", "r²SCAN+SOC single point with density of states (7 atoms, 135 k-points, 1,080-point k-mesh for the density of states): 15 s on 16 vCPUs (AMD EPYC).", "Together these used 39 vCPU-minutes."]}}